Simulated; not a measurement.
{"subject": "Diffusion of Cu in place of Ni, with one Ni vacancy, along the (111) twin boundary of NiSi (MnP type)", "series": ["Vacancies, alone or with a guest, diffusing along the (111) twin boundary of NiSi (MnP type), in which the moving element changes", "Diffusion of Cu in place of Ni, with one Ni vacancy, along grain boundaries of NiSi (MnP type), in which the boundary changes"], "method": "Plane-wave PAW r²SCAN, at a cutoff of 480 eV, with no spin–orbit coupling, zero-point energy, tunnelling or entropy. The periodic cell has 240 sites and one defect, 10.1 Å from its images. Its size is fixed, as are the atoms at its second boundary, 12.7 Å away. The perfect crystal's cell has 96 sites, and meshes that are about as dense. A learned potential proposed the defect's forms and the hops between them, some of several atoms at once, within about 4.5 Å of the boundary. An optimiser of ours then relaxed on r²SCAN's forces the forms that might be lowest, and the forms and saddles of the lowest routes, aiming at 0.03 eV/Å, on 4 k-points and with a Gaussian smearing of 0.25 eV. Those runs had no spin. It passed by those of the host's hops that the potential, corrected by the case's DFT results, put about 0.3 eV or more under their route's top. Hops in which atoms pass from site to site in a ring round the cell, or that take an antisite about half its width from the rest of the defect, were left out. Each relaxed hop was traced from end to end, in steps that move no atom by more than about 1 Å, so a short one may have no points but its ends and its top. No frequencies were calculated. Each energy is a single point on 21 k-points, with a search for lower electronic states, extrapolated from a smearing of 0.15 eV. There the program solves a few k-points and interpolates to the rest, and the search's trials take a coarser mesh. The other methods are such single points on r²SCAN's deciding structures, on 21 k-points, scaled to their own volume of NiSi: PBEsol (360 eV, lengths × 0.9978) and RPBE (360 eV, lengths × 1.0162). Lengths, charges and moments are r²SCAN's. A route is a chain of hops that carries Cu on without end, at least partly along the named direction, and its migration barrier is its highest point over that defect's lowest form. A guest and its vacancy or extra atom travel together, within about half the cell's width, so routes on which they part are left out. Of the host's atoms only Ni was sent from site to site, so forms and routes with antisites weren't sought, though any that turned up count. They could raise or lower the barrier. Each migration barrier counts from the lowest state in its own cell, so where the boundary binds the mover it can have a higher one than the crystal and still carry more.", "known_errors": "In random cases without a gap, a second search, twice as hard and on another potential, changed the easiest direction's value by 0.03 eV on average (2% of the mean value), and by over 0.1 eV in 4 of 32, and the other direction's by 0.02 eV on average (1% of the mean value), and by over 0.1 eV in 3 of 32. In tests, mostly of metals' grain boundaries, a new search in a cell of about twice the area changed the easiest direction's value by 0.15 eV on average (8% of the mean value), and by over 0.1 eV in 7 of 12, and the other direction's by 0.13 eV on average (6% of the mean value), and by over 0.1 eV in 3 of 11. One ordered boundary or interface at 0 K isn't a real one, which is more disordered and has many routes. ", "lab_check": "Too few measurements could be compared to pass or fail our migration barriers in conducting compounds. The mean error of r²SCAN was 1.56 eV for 3 loosely measured activation energies of guests in films of TiN (205% of their size, with all of ours too high). Such measurements disagree widely, and a film may have open gaps between its grains.", "clean_boundary": {"method": "r²SCAN", "crystal": "MnP type", "disorientation_deg": 83.43, "energy_J_m2": 0.748, "excess_volume_A": 0.21, "work_of_separation_J_m2": 3.09, "roomiest_hole_radius_A": 2.15, "roomiest_hole_radius_in_the_bulk_A": 1.93, "repeat_in_coincidence_cells": 1, "found_by": "A search of 1,863 trials on interatomic potentials, ranked by the learned PET-MAD, varied the grains' slide, the boundary's number of atoms and its repeat, at the crystal's composition. r²SCAN relaxed the lowest candidates, and this is the lowest of those that ended soundly, or the simplest that ties with it.", "parted_faces": "That work of separation is to the faces that its cut leaves. "}, "doubts": ["At the boundary a lone Ni vacancy's lowest route passes through antisites in r²SCAN. Those weren't sought systematically beside the guest, so the guest's barrier may be too high, and its values don't compare with that vacancy's."], "in_the_perfect_crystal": [{"defect": "Cu in place of Ni, with one Ni vacancy", "searched": {"PET-MAD": {"starts": 44, "forms": 33, "paths": 116}, "r²SCAN": {"forms": 13, "paths": 3, "further_tops_looked_at": 11}}, "forms": [{"form": "A", "Cu": {"neighbours_A": {"Si": [2.31, 2.38, 2.42, 2.43, 2.43, 2.48], "Ni": [2.61, 2.64, 2.66, 2.69]}, "next_atom_beyond_those_A": 3.27, "Voronoi_volume_A3": 12.2, "from_the_nearest_Ni_site_A": 0.03, "Bader_charge_e": -0.19}, "emptiest_Ni_site_before_it_was_emptied": {"neighbours_A": {"Si": [2.26, 2.31, 2.31, 2.36, 2.39, 2.39], "Ni": [2.64, 2.64, 2.69, 2.69]}, "next_atom_beyond_those_A": 3.34, "Voronoi_volume_A3": 11.5}, "nearest_atom_to_that_site_now_A": 2.1, "Cu_to_that_A": 3.85, "over_the_lowest_form_eV": {"r²SCAN": 0.0}}, {"form": "B", "Cu": {"neighbours_A": {"Si": [2.32, 2.38, 2.41, 2.43, 2.47, 2.48], "Ni": [2.62, 2.63, 2.65, 2.72]}, "next_atom_beyond_those_A": 3.22, "Voronoi_volume_A3": 12.3, "from_the_nearest_Ni_site_A": 0.07, "Bader_charge_e": -0.21}, "emptiest_Ni_site_before_it_was_emptied": {"neighbours_A": {"Si": [2.26, 2.31, 2.31, 2.36, 2.39, 2.39], "Ni": [2.64, 2.64, 2.69, 2.69]}, "next_atom_beyond_those_A": 3.34, "Voronoi_volume_A3": 11.5}, "nearest_atom_to_that_site_now_A": 1.99, "Cu_to_that_A": 4.15, "over_the_lowest_form_eV": {"r²SCAN": 0.02}}, {"form": "C", "Cu": {"neighbours_A": {"Si": [2.31, 2.38, 2.38, 2.43, 2.44, 2.51], "Ni": [2.6, 2.65, 2.66, 2.67]}, "next_atom_beyond_those_A": 3.32, "Voronoi_volume_A3": 12.1, "from_the_nearest_Ni_site_A": 0.05, "Bader_charge_e": -0.23}, "emptiest_Ni_site_before_it_was_emptied": {"neighbours_A": {"Si": [2.26, 2.31, 2.31, 2.36, 2.39, 2.39], "Ni": [2.64, 2.64, 2.69, 2.69]}, "next_atom_beyond_those_A": 3.34, "Voronoi_volume_A3": 11.5}, "nearest_atom_to_that_site_now_A": 2.1, "Cu_to_that_A": 4.25, "over_the_lowest_form_eV": {"r²SCAN": 0.04}}, {"form": "D", "Cu": {"neighbours_A": {"Si": [2.32, 2.37, 2.39, 2.39, 2.44, 2.47], "Ni": [2.62, 2.63, 2.63, 2.72]}, "next_atom_beyond_those_A": 3.46, "Voronoi_volume_A3": 12.0, "from_the_nearest_Ni_site_A": 0.07, "Bader_charge_e": -0.28}, "emptiest_Ni_site_before_it_was_emptied": {"neighbours_A": {"Si": [2.26, 2.31, 2.31, 2.36, 2.39, 2.39], "Ni": [2.64, 2.64, 2.69, 2.69]}, "next_atom_beyond_those_A": 3.34, "Voronoi_volume_A3": 11.5}, "nearest_atom_to_that_site_now_A": 2.09, "Cu_to_that_A": 3.28, "over_the_lowest_form_eV": {"r²SCAN": 0.13}}], "main_hops": [{"hop": 1, "between_forms": ["D", "D"], "atoms_that_move_A": [["Cu", 3.21]], "Cu_at_the_top": {"neighbours_A": {"Si": [2.11, 2.22, 2.36, 2.5, 2.51], "Ni": [2.27, 2.43, 2.58]}, "next_atom_beyond_those_A": 2.95, "Voronoi_volume_A3": 12.2, "Bader_charge_e": -0.42}, "top_over_its_two_ends_eV": {"r²SCAN": [2.37, 2.37]}, "top_over_the_lowest_form_eV": {"r²SCAN": 2.49}}], "lowest_route_in_any_direction": {"hops_in_a_repeat": 8, "repeat_A": 3.34, "highest_hop": 1, "migration_barrier_eV": {"r²SCAN": 2.49, "PBEsol": 2.52, "RPBE": 2.3}}}], "at_the_boundary": [{"defect": "Cu in place of Ni, with one Ni vacancy", "searched": {"PET-MAD": {"starts": 159, "forms": 209, "paths": 360}, "r²SCAN": {"forms": 21, "paths": 8}}, "forms": [{"form": "A", "Cu": {"height_A": 1.45, "neighbours_A": {"Si": [2.37, 2.38, 2.42, 2.45, 2.48], "Ni": [2.59, 2.63, 2.63, 2.75, 3.0]}, "next_atom_beyond_those_A": 3.33, "Voronoi_volume_A3": 13.4, "from_the_nearest_Ni_site_A": 0.11}, "emptiest_Ni_site_before_it_was_emptied": {"height_A": 2.49, "neighbours_A": {"Si": [2.24, 2.3, 2.31, 2.36, 2.36, 2.4], "Ni": [2.62, 2.64, 2.71, 2.93]}, "next_atom_beyond_those_A": 3.29, "Voronoi_volume_A3": 11.6}, "nearest_atom_to_that_site_now_A": 1.94, "Cu_to_that_A": 4.65, "over_the_lowest_form_eV": {"r²SCAN": 0.0}}, {"form": "B", "Cu": {"height_A": 1.51, "neighbours_A": {"Si": [2.38, 2.42, 2.44, 2.45, 2.46], "Ni": [2.6, 2.61, 2.64, 2.7]}, "next_atom_beyond_those_A": 3.11, "Voronoi_volume_A3": 13.6, "from_the_nearest_Ni_site_A": 0.06}, "emptiest_Ni_site_before_it_was_emptied": {"height_A": 0.0, "neighbours_A": {"Si": [2.33, 2.33, 2.37, 2.37, 2.58, 2.58], "Ni": [2.7, 2.75, 2.75, 2.93, 2.93]}, "next_atom_beyond_those_A": 3.51, "Voronoi_volume_A3": 12.9}, "nearest_atom_to_that_site_now_A": 2.2, "Cu_to_that_A": 4.25, "over_the_lowest_form_eV": {"r²SCAN": 0.04}}, {"form": "C", "Cu": {"height_A": 1.48, "neighbours_A": {"Si": [2.37, 2.43, 2.45, 2.45, 2.46], "Ni": [2.59, 2.63, 2.63, 2.72]}, "next_atom_beyond_those_A": 3.04, "Voronoi_volume_A3": 13.6, "from_the_nearest_Ni_site_A": 0.07}, "emptiest_Ni_site_before_it_was_emptied": {"height_A": 1.3, "neighbours_A": {"Si": [2.23, 2.24, 2.32, 2.33, 2.33], "Ni": [2.6, 2.62, 2.67, 2.75]}, "next_atom_beyond_those_A": 3.16, "Voronoi_volume_A3": 11.9}, "nearest_atom_to_that_site_now_A": 2.08, "Cu_to_that_A": 3.88, "over_the_lowest_form_eV": {"r²SCAN": 0.05}}, {"form": "D", "Cu": {"height_A": 1.49, "neighbours_A": {"Si": [2.38, 2.4, 2.43, 2.43, 2.47], "Ni": [2.58, 2.62, 2.66, 2.72]}, "next_atom_beyond_those_A": 3.08, "Voronoi_volume_A3": 13.5, "from_the_nearest_Ni_site_A": 0.06}, "emptiest_Ni_site_before_it_was_emptied": {"height_A": 0.0, "neighbours_A": {"Si": [2.33, 2.33, 2.37, 2.37, 2.58, 2.58], "Ni": [2.7, 2.75, 2.75, 2.93, 2.93]}, "next_atom_beyond_those_A": 3.51, "Voronoi_volume_A3": 12.9}, "nearest_atom_to_that_site_now_A": 2.17, "Cu_to_that_A": 4.2, "over_the_lowest_form_eV": {"r²SCAN": 0.07}}, {"form": "E", "Cu": {"height_A": 1.22, "neighbours_A": {"Si": [2.29, 2.35, 2.37, 2.43, 2.46], "Ni": [2.52, 2.61, 2.66, 2.7]}, "next_atom_beyond_those_A": 3.21, "Voronoi_volume_A3": 12.7, "from_the_nearest_Ni_site_A": 0.09}, "emptiest_Ni_site_before_it_was_emptied": {"height_A": 1.55, "neighbours_A": {"Si": [2.32, 2.32, 2.33, 2.34, 2.36], "Ni": [2.62, 2.64, 2.69, 2.69]}, "next_atom_beyond_those_A": 3.11, "Voronoi_volume_A3": 12.7}, "nearest_atom_to_that_site_now_A": 2.18, "Cu_to_that_A": 3.93, "over_the_lowest_form_eV": {"r²SCAN": 0.33}}, {"form": "F", "Cu": {"height_A": 1.1, "neighbours_A": {"Si": [2.3, 2.38, 2.39, 2.4, 2.4], "Ni": [2.61, 2.67, 2.75]}, "next_atom_beyond_those_A": 3.19, "Voronoi_volume_A3": 13.9, "from_the_nearest_Ni_site_A": 0.2}, "emptiest_Ni_site_before_it_was_emptied": {"height_A": 1.3, "neighbours_A": {"Si": [2.23, 2.24, 2.32, 2.33, 2.33], "Ni": [2.6, 2.62, 2.67, 2.75]}, "next_atom_beyond_those_A": 3.16, "Voronoi_volume_A3": 11.9}, "nearest_atom_to_that_site_now_A": 2.05, "Cu_to_that_A": 2.4, "over_the_lowest_form_eV": {"r²SCAN": 0.33}}, {"form": "G", "Cu": {"height_A": 1.21, "neighbours_A": {"Si": [2.29, 2.35, 2.38, 2.4, 2.4], "Ni": [2.53, 2.61, 2.68, 2.7]}, "next_atom_beyond_those_A": 3.22, "Voronoi_volume_A3": 12.5, "from_the_nearest_Ni_site_A": 0.1}, "emptiest_Ni_site_before_it_was_emptied": {"height_A": 1.55, "neighbours_A": {"Si": [2.32, 2.32, 2.33, 2.34, 2.36], "Ni": [2.62, 2.64, 2.69, 2.69]}, "next_atom_beyond_those_A": 3.11, "Voronoi_volume_A3": 12.7}, "nearest_atom_to_that_site_now_A": 2.17, "Cu_to_that_A": 3.77, "over_the_lowest_form_eV": {"r²SCAN": 0.41}}], "main_hops": [{"hop": 1, "between_forms": ["E", "C"], "atoms_that_move_A": [["Cu", 3.91]], "Cu_at_the_top": {"height_A": 0.29, "neighbours_A": {"Si": [2.16, 2.23, 2.24, 2.32], "Ni": [2.45, 2.49, 2.5, 2.85]}, "next_atom_beyond_those_A": 3.32, "Voronoi_volume_A3": 13.6}, "top_over_its_two_ends_eV": {"r²SCAN": [1.65, 1.92]}, "top_over_the_lowest_form_eV": {"r²SCAN": 1.97}}, {"hop": 2, "between_forms": ["F", "G"], "atoms_that_move_A": [["Ni", 2.6]], "Ni_at_the_top": {"height_A": 0.69, "neighbours_A": {"Si": [2.17, 2.22], "Cu": [2.38]}, "next_atom_beyond_those_A": 2.64, "Voronoi_volume_A3": 14.9}, "top_over_its_two_ends_eV": {"r²SCAN": [1.73, 1.65]}, "top_over_the_lowest_form_eV": {"r²SCAN": 2.06}}], "lowest_route_along_[1-10]": {"hops_in_a_repeat": 14, "repeat_A": {"[1-10]": 1.83, "normal to [1-10]": 6.23}, "highest_hop": 2, "migration_barrier_eV": {"r²SCAN": 2.06, "PBEsol": 2.04, "RPBE": 1.86}}, "lowest_route_along_the_normal_to_[1-10]": {"hops_in_a_repeat": 14, "repeat_A": {"[1-10]": 1.83, "normal to [1-10]": 6.23}, "highest_hop": 2, "migration_barrier_eV": {"r²SCAN": 2.06, "PBEsol": 2.04, "RPBE": 1.86}}}], "result": {"in the perfect crystal": {"migration_barrier_eV": {"r²SCAN": 2.49, "PBEsol": 2.52, "RPBE": 2.3}}, "along [1-10]": {"migration_barrier_eV": {"r²SCAN": 2.06, "PBEsol": 2.04, "RPBE": 1.86}}, "along the normal to [1-10]": {"migration_barrier_eV": {"r²SCAN": 2.06, "PBEsol": 2.04, "RPBE": 1.86}}, "segregation_energy_eV_negative_if_bound": {"r²SCAN": -0.77, "PBEsol": -0.79, "RPBE": -0.68}, "easiest_top_over_the_lowest_state_in_the_perfect_crystal_eV": {"r²SCAN": 1.3, "PBEsol": 1.25, "RPBE": 1.18}, "easiest_direction_less_the_perfect_crystal_eV": {"r²SCAN": -0.43, "PBEsol": -0.49, "RPBE": -0.44}, "agreement": "The methods agree on the sign. In r²SCAN, PBEsol and RPBE the migration barrier is lower along the boundary. They span 0.06 eV, or 12% of the largest.", "with_the_segregation_energy_counted": {"about": "That difference plus the segregation energy is the change in the activation energy of the flux that this defect carries, while it's dilute and in equilibrium with the perfect crystal. A strongly bound one soon fills its sites, and then gains less. Another defect may carry more.", "easiest_direction_less_the_perfect_crystal_eV": {"r²SCAN": -1.2, "PBEsol": -1.27, "RPBE": -1.12}, "agreement": "The methods agree on the sign. In r²SCAN, PBEsol and RPBE that flux has a lower activation energy along the boundary. They span 0.15 eV, or 12% of the largest."}, "log10_rates": {"about": "The common logarithm of (kT/h) exp(−E/kT), per second, with that migration barrier as E. The prefactor is assumed, and entropies and correlation are left out, so it may be off by a few powers of ten. It's for a defect that is already there.", "at_100_C": {"easiest direction": {"r²SCAN": -14.9, "PBEsol": -14.7, "RPBE": -12.2, "spread": 2.7}, "perfect crystal": {"r²SCAN": -20.7, "PBEsol": -21.1, "RPBE": -18.2, "spread": 2.9}}, "at_400_C": {"easiest direction": {"r²SCAN": -2.3, "PBEsol": -2.1, "RPBE": -0.8, "spread": 1.5}, "perfect crystal": {"r²SCAN": -5.5, "PBEsol": -5.7, "RPBE": -4.1, "spread": 1.6}}}}, "structures": {"of": "Cu in place of Ni, with one Ni vacancy, at the boundary, relaxed in r²SCAN", "cell_A": [[10.3848, 6.2326, 0.0], [-7.9396, 6.2326, 0.0], [0.0, 0.0, 25.4229]], "boundary_at_z_A": 12.71, "symbols": "Si Si Si Si Si Si Si Si Si Si Si Si Si Si Si Si Si Si Si Si Si Si Si Si Ni Ni Ni Ni Ni Ni Ni Ni Ni Ni Ni Ni Ni Ni Ni Ni Ni Ni Si Si Si Si Si Si Si Si Si Si Si Si Si Si Si Si Si Si Si Si Si Si Si Si Si Si Si Si Si Si Si Si Si Si Si Si Si Si Si Si Si Si Si Si Si Si Si Si Si Si Si Si Si Si Si Si Si Si Si Si Si Si Si Si Si Si Si Si Si Si Si Si Si Si Si Si Si Si Si Si Si Si Si Si Si Si Si Si Si Si Si Si Si Si Si Si Ni Ni Ni Ni Ni Ni Ni Ni Ni Ni Ni Ni Ni Ni Ni Ni Ni Ni Ni Ni Ni Ni Ni Ni Ni Ni Ni Ni Ni Ni Ni Ni Ni Ni Ni Ni Ni Ni Ni Ni Ni Ni Ni Ni Ni Ni Ni Ni Ni Ni Ni Ni Ni Ni Ni Ni Ni Ni Ni Ni Ni Ni Ni Ni Ni Ni Ni Ni Ni Ni Ni Ni Ni Ni Ni Ni Ni Ni Ni Ni Ni Ni Ni Ni Ni Ni Ni Ni Ni Ni Ni Ni Ni Ni Ni Ni Ni Ni Ni Ni Cu", "lowest_form_A": [[3.91, 1.01, 1.13], [-0.04, 3.24, 1.3], [3.63, 4.26, 1.33], [1.5, 0.35, 1.65], [1.5, 0.35, 23.77], [3.63, 4.26, 24.09], [-0.04, 3.24, 24.12], [3.91, 1.01, 24.29], [2.08, 7.24, 1.13], [-1.87, 9.48, 1.3], [1.79, 10.5, 1.33], [-0.33, 6.58, 1.65], [-0.33, 6.58, 23.77], [1.79, 10.5, 24.09], [-1.87, 9.48, 24.12], [2.08, 7.24, 24.29], [8.19, 7.24, 1.13], [4.24, 9.48, 1.3], [7.9, 10.5, 1.33], [5.78, 6.58, 1.65], [5.78, 6.58, 23.77], [7.9, 10.5, 24.09], [4.24, 9.48, 24.12], [8.19, 7.24, 24.29], [-0.79, 5.01, 0.0], [0.1, 1.31, 0.0], [2.18, 2.55, 1.3], [1.4, 5.04, 1.55], [1.4, 5.04, 23.87], [2.18, 2.55, 24.12], [-2.62, 11.25, 0.0], [-1.73, 7.55, 0.0], [0.35, 8.78, 1.3], [-0.43, 11.27, 1.55], [-0.43, 11.27, 23.87], [0.35, 8.78, 24.12], [3.48, 11.25, 0.0], [4.38, 7.55, 0.0], [6.46, 8.78, 1.3], [5.68, 11.27, 1.55], [5.68, 11.27, 23.87], [6.46, 8.78, 24.12], [2.14, 2.18, 3.5], [1.82, 5.48, 3.81], [4.28, 4.5, 3.89], [-0.3, 1.54, 4.26], [0.31, 3.43, 5.96], [1.83, 0.5, 6.31], [2.45, 5.73, 6.4], [3.97, 2.8, 6.76], [4.58, 4.69, 8.46], [0.01, 1.73, 8.85], [2.45, 0.74, 8.86], [2.14, 4.06, 9.21], [2.79, 5.88, 11.07], [0.6, 2.0, 11.41], [4.36, 3.05, 11.42], [0.38, 5.22, 11.59], [0.35, 5.18, 13.86], [4.32, 2.99, 14.02], [0.68, 1.83, 14.13], [2.76, 5.86, 14.37], [2.12, 4.05, 16.21], [2.39, 0.75, 16.44], [0.02, 1.61, 16.55], [4.57, 4.68, 16.96], [3.94, 2.78, 18.66], [2.44, 5.73, 19.02], [1.82, 0.51, 19.11], [0.29, 3.43, 19.45], [-0.31, 1.53, 21.17], [4.28, 4.5, 21.53], [1.81, 5.49, 21.61], [2.13, 2.18, 21.92], [0.31, 8.41, 3.5], [-0.01, 11.71, 3.81], [2.45, 10.73, 3.89], [-2.13, 7.77, 4.25], [-1.52, 9.67, 5.96], [-0.01, 6.73, 6.32], [0.62, 11.97, 6.4], [2.14, 9.03, 6.76], [2.76, 10.94, 8.48], [-1.84, 7.96, 8.83], [0.63, 6.98, 8.9], [0.32, 10.29, 9.21], [0.95, 12.13, 11.06], [-1.17, 8.2, 11.37], [2.48, 9.21, 11.42], [-1.47, 11.45, 11.58], [-1.45, 11.46, 13.85], [2.49, 9.25, 14.03], [-1.17, 8.21, 14.04], [0.96, 12.15, 14.4], [0.32, 10.3, 16.22], [0.62, 6.98, 16.51], [-1.85, 7.96, 16.6], [2.77, 10.99, 16.92], [2.14, 9.05, 18.66], [0.6, 11.96, 19.04], [-0.02, 6.73, 19.1], [-1.54, 9.66, 19.46], [-2.14, 7.77, 21.17], [2.44, 10.73, 21.53], [-0.02, 11.71, 21.61], [0.3, 8.41, 21.92], [6.42, 8.41, 3.5], [6.1, 11.71, 3.81], [8.56, 10.73, 3.89], [3.97, 7.77, 4.25], [4.58, 9.66, 5.96], [6.1, 6.73, 6.32], [6.74, 11.96, 6.4], [8.25, 9.03, 6.76], [8.85, 10.93, 8.47], [4.28, 7.97, 8.83], [6.74, 6.98, 8.9], [6.41, 10.28, 9.21], [7.07, 12.07, 11.08], [4.92, 8.19, 11.4], [8.59, 9.21, 11.44], [4.61, 11.36, 11.69], [4.4, 11.56, 13.99], [8.54, 9.24, 14.04], [4.91, 8.2, 14.06], [7.02, 12.11, 14.35], [6.41, 10.28, 16.18], [6.71, 6.98, 16.51], [4.26, 7.94, 16.6], [8.85, 10.91, 16.95], [8.24, 9.03, 18.67], [6.71, 11.96, 19.01], [6.08, 6.74, 19.11], [4.58, 9.68, 19.44], [3.96, 7.77, 21.17], [8.56, 10.73, 21.53], [6.09, 11.71, 21.61], [6.4, 8.41, 21.92], [5.38, 0.01, 2.49], [4.41, 2.53, 2.76], [0.43, 3.7, 3.68], [1.42, 0.01, 4.0], [3.55, 1.25, 4.99], [2.57, 3.74, 5.25], [-1.4, 4.96, 6.18], [5.68, 1.26, 6.54], [1.71, 2.49, 7.47], [0.73, 4.98, 7.72], [2.86, 6.22, 8.72], [3.84, 2.53, 9.06], [-0.14, 3.71, 9.96], [-1.1, 6.21, 10.23], [2.11, 3.67, 11.41], [5.08, 1.22, 12.7], [4.18, 4.94, 12.74], [2.08, 3.64, 14.01], [2.88, 1.18, 14.27], [-1.12, 6.22, 15.19], [-0.14, 3.66, 15.48], [3.84, 2.52, 16.38], [2.84, 6.21, 16.71], [0.71, 4.98, 17.7], [1.69, 2.49, 17.95], [5.66, 1.26, 18.88], [-1.42, 4.97, 19.24], [2.56, 3.74, 20.18], [3.54, 1.24, 20.44], [1.41, 0.01, 21.42], [0.42, 3.69, 21.74], [4.41, 2.53, 22.67], [5.38, 0.01, 22.93], [3.55, 6.25, 2.49], [2.58, 8.76, 2.76], [-1.4, 9.93, 3.67], [-0.41, 6.24, 4.0], [1.72, 7.48, 5.0], [0.74, 9.97, 5.25], [-3.23, 11.2, 6.18], [3.85, 7.5, 6.54], [-0.12, 8.72, 7.47], [-1.1, 11.22, 7.72], [1.03, 12.46, 8.72], [2.02, 8.76, 9.04], [-1.94, 9.94, 9.94], [-2.93, 12.45, 10.22], [1.04, 7.41, 11.16], [0.27, 9.91, 11.41], [3.23, 7.45, 12.73], [2.31, 11.15, 12.69], [0.28, 9.93, 14.01], [1.04, 7.42, 14.25], [-2.95, 12.43, 15.19], [-1.96, 9.94, 15.47], [2.02, 8.78, 16.38], [1.0, 12.43, 16.73], [-1.11, 11.22, 17.7], [-0.12, 8.73, 17.94], [3.83, 7.5, 18.88], [-3.24, 11.19, 19.24], [0.72, 9.97, 20.18], [1.7, 7.48, 20.42], [-0.42, 6.24, 21.42], [-1.42, 9.93, 21.75], [2.58, 8.76, 22.67], [3.55, 6.25, 22.94], [9.66, 6.25, 2.49], [8.69, 8.76, 2.76], [4.7, 9.93, 3.67], [5.7, 6.24, 4.0], [7.83, 7.48, 5.0], [6.84, 9.97, 5.25], [2.88, 11.2, 6.18], [9.96, 7.5, 6.55], [5.99, 8.72, 7.47], [5.01, 11.2, 7.72], [7.12, 12.45, 8.74], [8.13, 8.76, 9.05], [4.14, 9.94, 9.97], [3.21, 12.46, 10.27], [7.15, 7.42, 11.17], [6.37, 9.89, 11.41], [9.35, 7.44, 12.76], [8.45, 11.15, 12.73], [6.29, 9.96, 13.96], [7.12, 7.44, 14.25], [4.16, 9.91, 15.5], [8.13, 8.74, 16.4], [7.12, 12.44, 16.7], [4.98, 11.25, 17.66], [5.98, 8.73, 17.94], [9.94, 7.5, 18.88], [2.87, 11.2, 19.25], [6.83, 9.97, 20.18], [7.82, 7.48, 20.43], [5.69, 6.24, 21.42], [4.69, 9.93, 21.74], [8.69, 8.76, 22.66], [9.66, 6.25, 22.93], [2.88, 1.2, 11.26]], "top_of_the_easiest_route_A": [[3.91, 1.01, 1.13], [-0.04, 3.24, 1.3], [3.63, 4.26, 1.33], [1.5, 0.35, 1.65], [1.5, 0.35, 23.77], [3.63, 4.26, 24.09], [-0.04, 3.24, 24.12], [3.91, 1.01, 24.29], [2.08, 7.24, 1.13], [-1.87, 9.48, 1.3], [1.79, 10.5, 1.33], [-0.33, 6.58, 1.65], [-0.33, 6.58, 23.77], [1.79, 10.5, 24.09], [-1.87, 9.48, 24.12], [2.08, 7.24, 24.29], [8.19, 7.24, 1.13], [4.24, 9.48, 1.3], [7.9, 10.5, 1.33], [5.78, 6.58, 1.65], [5.78, 6.58, 23.77], [7.9, 10.5, 24.09], [4.24, 9.48, 24.12], [8.19, 7.24, 24.29], [-0.79, 5.01, 0.0], [0.1, 1.31, 0.0], [2.18, 2.55, 1.3], [1.4, 5.04, 1.55], [1.4, 5.04, 23.87], [2.18, 2.55, 24.12], [-2.62, 11.25, 0.0], [-1.73, 7.55, 0.0], [0.35, 8.78, 1.3], [-0.43, 11.27, 1.55], [-0.43, 11.27, 23.87], [0.35, 8.78, 24.12], [3.48, 11.25, 0.0], [4.38, 7.55, 0.0], [6.46, 8.78, 1.3], [5.68, 11.27, 1.55], [5.68, 11.27, 23.87], [6.46, 8.78, 24.12], [2.14, 2.18, 3.5], [1.82, 5.49, 3.81], [4.28, 4.51, 3.89], [-0.3, 1.54, 4.25], [0.3, 3.45, 5.96], [1.83, 0.51, 6.32], [2.46, 5.75, 6.39], [3.97, 2.82, 6.76], [4.59, 4.73, 8.46], [0.01, 1.76, 8.85], [2.46, 0.78, 8.9], [2.15, 4.1, 9.14], [2.79, 5.96, 11.02], [0.67, 1.93, 11.53], [4.34, 2.96, 11.44], [0.32, 5.28, 11.65], [0.41, 5.15, 13.93], [4.55, 3.08, 14.05], [0.55, 1.94, 14.14], [2.77, 5.81, 14.3], [2.05, 3.96, 15.86], [2.45, 0.72, 16.45], [-0.02, 1.7, 16.61], [4.57, 4.66, 16.97], [3.96, 2.77, 18.62], [2.44, 5.69, 18.97], [1.83, 0.5, 19.08], [0.32, 3.42, 19.43], [-0.31, 1.54, 21.17], [4.28, 4.48, 21.53], [1.82, 5.46, 21.6], [2.14, 2.17, 21.91], [0.31, 8.42, 3.5], [-0.01, 11.73, 3.81], [2.45, 10.74, 3.89], [-2.13, 7.78, 4.25], [-1.52, 9.69, 5.96], [-0.01, 6.76, 6.31], [0.63, 11.98, 6.41], [2.14, 9.05, 6.76], [2.76, 10.95, 8.48], [-1.84, 8.0, 8.83], [0.62, 7.01, 8.91], [0.31, 10.31, 9.22], [0.97, 12.14, 11.06], [-1.17, 8.24, 11.39], [2.49, 9.24, 11.43], [-1.43, 11.49, 11.58], [-1.46, 11.41, 13.85], [2.49, 9.21, 14.02], [-1.14, 8.16, 14.07], [0.93, 12.1, 14.39], [0.33, 10.27, 16.24], [0.62, 6.96, 16.52], [-1.87, 7.92, 16.62], [2.74, 10.89, 16.99], [2.13, 9.01, 18.67], [0.62, 11.95, 19.05], [-0.0, 6.68, 19.08], [-1.54, 9.64, 19.47], [-2.14, 7.76, 21.17], [2.45, 10.73, 21.54], [-0.02, 11.7, 21.62], [0.31, 8.39, 21.92], [6.42, 8.42, 3.51], [6.1, 11.72, 3.82], [8.56, 10.74, 3.89], [3.98, 7.78, 4.25], [4.59, 9.69, 5.97], [6.1, 6.75, 6.32], [6.73, 11.98, 6.4], [8.26, 9.05, 6.76], [8.88, 10.95, 8.49], [4.28, 8.01, 8.83], [6.74, 7.01, 8.9], [6.42, 10.3, 9.22], [7.05, 12.14, 11.08], [4.94, 8.22, 11.4], [8.6, 9.24, 11.43], [4.65, 11.5, 11.64], [4.65, 11.52, 13.92], [8.54, 9.22, 14.04], [4.92, 8.19, 14.06], [6.97, 12.16, 14.36], [6.39, 10.25, 16.22], [6.72, 6.95, 16.53], [4.24, 7.92, 16.6], [8.8, 10.92, 16.99], [8.24, 9.01, 18.69], [6.72, 11.95, 19.02], [6.09, 6.71, 19.12], [4.58, 9.65, 19.47], [3.96, 7.76, 21.17], [8.55, 10.72, 21.54], [6.09, 11.71, 21.61], [6.4, 8.4, 21.92], [5.39, 0.02, 2.49], [4.41, 2.53, 2.76], [0.43, 3.7, 3.67], [1.42, 0.02, 4.0], [3.55, 1.26, 5.0], [2.57, 3.76, 5.24], [-1.4, 4.99, 6.19], [5.68, 1.28, 6.54], [1.71, 2.51, 7.46], [0.72, 5.02, 7.71], [2.86, 6.26, 8.7], [3.85, 2.57, 9.05], [-0.12, 3.72, 10.01], [-1.11, 6.25, 10.25], [2.88, 1.22, 11.15], [5.1, 1.22, 12.74], [4.21, 4.93, 12.65], [2.55, 2.55, 13.4], [-1.13, 6.18, 15.21], [-0.21, 3.68, 15.5], [3.8, 2.55, 16.29], [2.85, 6.15, 16.65], [0.74, 4.94, 17.62], [1.72, 2.48, 17.9], [5.67, 1.24, 18.89], [-1.4, 4.94, 19.26], [2.57, 3.72, 20.16], [3.54, 1.24, 20.42], [1.42, 0.01, 21.41], [0.42, 3.69, 21.74], [4.41, 2.52, 22.67], [5.38, 0.01, 22.94], [3.56, 6.25, 2.49], [2.58, 8.76, 2.76], [-1.4, 9.94, 3.68], [-0.41, 6.26, 4.0], [1.72, 7.5, 4.99], [0.74, 9.99, 5.25], [-3.23, 11.22, 6.17], [3.85, 7.52, 6.54], [-0.12, 8.75, 7.48], [-1.1, 11.24, 7.73], [1.04, 12.48, 8.72], [2.02, 8.79, 9.06], [-1.97, 9.97, 9.97], [-2.92, 12.48, 10.23], [1.04, 7.45, 11.17], [0.28, 9.94, 11.42], [3.24, 7.45, 12.71], [2.35, 11.17, 12.75], [0.29, 9.89, 14.02], [1.06, 7.4, 14.27], [-2.95, 12.41, 15.19], [-1.89, 9.93, 15.56], [2.02, 8.73, 16.38], [1.01, 12.42, 16.74], [-1.1, 11.2, 17.72], [-0.13, 8.69, 17.95], [3.83, 7.47, 18.89], [-3.24, 11.17, 19.25], [0.73, 9.96, 20.18], [1.7, 7.45, 20.41], [-0.41, 6.23, 21.41], [-1.41, 9.91, 21.76], [2.58, 8.76, 22.66], [3.55, 6.24, 22.93], [9.66, 6.25, 2.49], [8.69, 8.76, 2.76], [4.7, 9.94, 3.68], [5.7, 6.25, 4.0], [7.83, 7.5, 5.0], [6.85, 9.99, 5.25], [2.88, 11.21, 6.18], [9.96, 7.52, 6.55], [6.0, 8.75, 7.47], [5.01, 11.24, 7.74], [7.14, 12.47, 8.72], [8.15, 8.79, 9.06], [4.15, 9.97, 9.99], [3.18, 12.48, 10.24], [7.16, 7.45, 11.15], [6.37, 9.94, 11.43], [9.27, 7.45, 12.74], [8.41, 11.17, 12.75], [6.35, 9.9, 14.0], [7.12, 7.39, 14.28], [3.12, 12.4, 15.24], [4.13, 9.91, 15.48], [8.1, 8.74, 16.42], [7.08, 12.44, 16.68], [5.0, 11.19, 17.71], [5.97, 8.69, 17.95], [9.96, 7.48, 18.88], [2.88, 11.19, 19.26], [6.83, 9.96, 20.19], [7.81, 7.47, 20.44], [5.69, 6.23, 21.43], [4.7, 9.92, 21.75], [8.69, 8.76, 22.67], [9.66, 6.24, 22.93], [2.1, 3.73, 11.39]]}, "run_times": ["search for forms and paths on the learned potential PET-MAD (239 atoms): 11,388 s on 16 vCPUs (AMD EPYC 9755).", "force constants on the learned potential PET-MAD, from which DFT's optimiser starts, 12 runs (239 atoms): 104 to 432 s each on 8 vCPUs (AMD EPYC 9755).", "r²SCAN relaxations of forms, paths and saddles in the DFT code, 12 runs (239 atoms): 14 to 138 s each on one H100.", "search for forms and paths on the learned potential PET-MAD, 9 runs (95 to 239 atoms): 2 to 792 s each on 8 vCPUs (AMD EPYC, AMD EPYC 9755, Intel Xeon).", "r²SCAN single point, with a search for lower electronic states, in the DFT code, 9 runs (239 atoms): 60 to 82 s each on one H100.", "PBEsol stresses of the perfect crystal, for its lattice, in the DFT code (8 atoms): 54 s on 16 vCPUs (AMD EPYC).", "PBEsol single point, with a search for lower electronic states, in the DFT code, 3 runs (239 atoms): 32 to 50 s each on one H100.", "RPBE stresses of the perfect crystal, for its lattice, in the DFT code (8 atoms): 49 s on 16 vCPUs (AMD EPYC).", "RPBE single point, with a search for lower electronic states, in the DFT code, 3 runs (239 atoms): 33 to 38 s each on one H100.", "r²SCAN single point, with a search for lower electronic states, in the DFT code (240 atoms): 58 s on one H200.", "PBEsol single point, with a search for lower electronic states, in the DFT code (240 atoms): 27 s on one H200.", "RPBE single point, with a search for lower electronic states, in the DFT code (240 atoms): 39 s on one H200.", "r²SCAN relaxations of forms, paths and saddles in the DFT code, 12 runs (95 atoms): 117 to 1,277 s each on 8 vCPUs (AMD EPYC, AMD EPYC 9755, Intel Xeon, Intel Xeon 6975P-C).", "r²SCAN single point, with a search for lower electronic states, in the DFT code, 6 runs (95 to 96 atoms): 413 to 687 s each on 8 vCPUs (AMD EPYC, AMD EPYC 9755, Intel Xeon 6975P-C).", "PBEsol single point, with a search for lower electronic states, in the DFT code, 4 runs (95 to 96 atoms): 160 to 278 s each on 8 vCPUs (AMD EPYC).", "RPBE single point, with a search for lower electronic states, in the DFT code, 4 runs (95 to 96 atoms): 156 to 347 s each on 8 vCPUs (AMD EPYC, Intel Xeon)."]}